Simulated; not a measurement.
{"what": "The least recoil energy that knocks F off a surface, as in sputtering and in the ion step of plasma atomic layer etching", "surface": "bare W(110), then modified (added F: 4 in the cell, or 4.7 per nm²)", "kick": "It's given to the F atom, along the outward normal.", "series": "Other records change the material, its ending, the modifier, its coverage, the kicked atoms or the angle.", "method": "Born–Oppenheimer molecular dynamics in plane-wave PAW DFT, with r²SCAN in VASP, a cutoff of 400 eV and no dipole correction. It has a shifted 2×2 mesh, Gaussian smearing of 0.2 eV, whose free energy it follows, and the PAW files F and W.", "search": "The kicked atoms are given one common velocity, and the rest start still, at 0 K. Velocity Verlet moves them on VASP's forces, with no thermostat and a time step that keeps each move under about 0.1 Å. As bonds stretch, the electrons are solved again from spin-polarised starts, and a lower state is taken. A trial near the threshold then goes back to about where that state became the lower. The energy that it still gains is added to the outward motion of the kicked atoms and their ligands. A trial ends once the leading atom has turned back, or has come clear, with whatever it carries, by 2.5 Å more than the covalent radii's sum and at least 4 Å, or by 0.8 Å less once it's over the whole slab and pulled by under 0.2 eV/Å. One that does neither in 1.6 ps or 700 steps, or that nears the slab's next image, counts as not leaving. One that is clear counts as leaving if it has energy to spare. That is its kinetic energy along the normal, less the binding that remains and the numerical drift of the total energy, of which a hot molecule, or one with atoms that weren't kicked, is charged only its rise's share. The binding comes from the slab and the fragment calculated apart, each neutral and as it stands. Kicks are tried until one that takes it off and one that doesn't lie within 6%. That assumes that a stronger kick never does less, which can fail where the atom runs into others or can take them with it. Where that seemed likely, a weaker kick was tried too.", "limits": "This is one site and one direction, and counts only the first flight. What leaves is taken to be neutral, and the electrons stay in their lowest state that was found. Their total spin is free to change, which a real flight may be too quick for, and would then cost more. There are no vibrations, which would spread the threshold, and no spin–orbit coupling, which would lower it for a heavy open-shell atom. It isn't the ion energy at which sputtering begins, since an ion passes on only part of its energy, and that has to be turned outwards.", "check_against_measurements": "Three thresholds in r²SCAN were checked against electron-beam damage. A threshold's largest part is the energy to free an atom, which was checked by 24 elements' cohesive energies, without zero-point or spin–orbit terms. In r²SCAN those are a mean of 0.36 eV (6%) off, and the differences between elements 0.51 eV (25%), of which 94% have the right sign. The three thresholds meet the marks that were set beforehand, but those differences miss theirs, of 20%, so a comparison between elemental solids is rough. Its bonds to other elements weren't checked.", "slab": "W₆₀F₄, over 85 Å². The slab was cut from the bulk crystal, with 5 atomic layers. The lowest 2 are held at the bulk's places. The modified layer is the lowest, in r²SCAN+rVV10 in our DFT code, of those that learned potentials proposed after 7,363 trial structures. A plasma leaves a layer that is less ordered, and often thicker. Its lattice is r²SCAN+rVV10's, from our DFT code. Its free atoms were relaxed in r²SCAN in VASP, to a largest force of 0.04 eV/Å.", "threshold_in_r²SCAN": {"eV": 5.28, "between_eV": [5.168, 5.452], "found": "where the spare energy vanishes, by interpolation", "the_F_leaves_just_above_it_as": "F", "ratio_to_the_frozen_removal_energy": 1.02}, "the_kicked_atoms": {"about": "In r²SCAN, before the kick. Bonds are judged by distance, up to 1.25 times the covalent radii's sum, but none is counted between a compound's cations, and only one for an H on a non-metal. Bader's charges scatter by about 0.1 e between like atoms.", "kicked_mass_Da": 19.0, "depth_of_the_F_under_the_highest_atom_Å": 0.12, "bonds_to_the_rest_Å": {"F–W": [2.1, 2.24, 2.48]}, "Bader_charges_e": {"the_kicked_F": -0.71, "mean_of_the_atoms_that_hold_it": {"W": 0.24}}}, "frozen_removal_energy": {"about": "The energy to take the kicked atoms far away with every atom frozen, theirs and the slab's, as single points on the r²SCAN structure. The slab and the free atoms are each neutral, and each the lowest that a few starting spins led to. The other methods start from r²SCAN's electronic states, and only rVV10 has long-range dispersion. Nothing relaxes, so it's more than a desorption energy.", "eV": {"r²SCAN": 5.17, "r²SCAN+rVV10": 5.26, "PBEsol": 5.49, "RPBE": 4.7}, "the_methods": "agree that it costs energy", "spread_eV": 0.79, "spread_%_of_r²SCAN's": 15.3, "moments_in_r²SCAN_μB": {"free F": 1, "the slab that is left": 0.0}}, "trials_in_r²SCAN": [{"kick_eV": 5.168, "outcome": "F comes clear, but would fall back", "after_fs": 78, "steps_calculated": 36, "highest_rise_Å": 3.16, "kinetic_energy_along_the_normal_eV": 0.62, "binding_that_remains_eV": 0.75, "spare_eV": -0.11, "gained_by_changes_of_spin_state_eV": 0.01, "drift_of_the_total_energy_%_of_the_kick": -0.4}, {"kick_eV": 5.452, "outcome": "F leaves", "after_fs": 70, "steps_calculated": 36, "highest_rise_Å": 3.18, "kinetic_energy_along_the_normal_eV": 1.01, "binding_that_remains_eV": 0.75, "spare_eV": 0.17, "gained_by_changes_of_spin_state_eV": 0.01, "drift_of_the_total_energy_%_of_the_kick": 1.7}, {"kick_eV": 7.541, "outcome": "F leaves", "after_fs": 45, "steps_calculated": 38, "highest_rise_Å": 3.04, "kinetic_energy_along_the_normal_eV": 3.27, "binding_that_remains_eV": 0.78, "spare_eV": 2.29, "gained_by_changes_of_spin_state_eV": 0.02, "drift_of_the_total_energy_%_of_the_kick": 2.7}], "the_slowest_flight_that_left": {"about": "In r²SCAN, after the kick of 5.452 eV. The rise, the kinetic energy and the pull are along the normal, for the centre of mass of the kicked atoms with any ligands that hung on them, less any that have broken away. Their moment is that within the PAW spheres, which hold only part of it.", "columns": ["fs", "rise_Å", "kinetic_energy_eV", "the_cell's_potential_energy_eV", "pull_back_eV_per_Å", "moment_μB"], "rows": [[7.45, 0.54, 4.53, 0.92, 2.6, 0.0], [16.0, 1.07, 3.16, 2.27, 2.4, 0.0], [24.5, 1.51, 2.23, 3.18, 1.83, 0.0], [36.88, 2.04, 1.47, 3.9, 0.93, 0.33], [51.63, 2.56, 1.12, 4.23, 0.38, 0.44], [64.92, 3.01, 1.06, 4.35, 0.35, 0.48]], "hardest_pull_eV_per_Å": 2.66, "at_a_rise_of_Å": 0.71, "as_F_comes_clear": {"angle_from_the_normal_deg": 10, "kinetic_energy_of_its_sideways_motion_eV": 0.03, "kinetic_energy_of_the_slab_eV": 0.11, "largest_move_of_an_atom_of_the_slab_Å": 0.11}}, "least_energy_of_a_particle_that_could_give_the_kick": {"about": "By the kinematics of one elastic head-on collision, from the r²SCAN threshold. They hold only for one direct hit from behind the atom, as by an electron that has crossed a thin foil, and aren't thresholds for a plasma's ions.", "an_ion_eV": {"He": 9.18, "Ne": 5.28, "Ar": 6.04, "Kr": 8.76, "Xe": 12.0}, "an_electron_keV": 43.8}, "tests_of_the_method": {"The frozen removal energy in r²SCAN on a shifted 4×4 mesh": {"eV": 5.17, "difference_eV": -0.01, "difference_%": -0.1}}, "structure": {"about": "In Å, with atoms counted from 0.", "cell": [[10.485, 0.0, 0.0], [-3.813, 8.088, 0.0], [0.0, 0.0, 24.5]], "symbols": ["W", "W", "W", "W", "W", "W", "W", "W", "W", "W", "W", "W", "W", "W", "W", "W", "W", "W", "W", "W", "W", "W", "W", "W", "W", "W", "W", "W", "W", "W", "W", "W", "W", "W", "W", "W", "W", "W", "W", "W", "W", "W", "W", "W", "W", "W", "W", "W", "W", "W", "W", "W", "W", "W", "W", "W", "W", "W", "W", "W", "F", "F", "F", "F"], "positions": [[-0.477, 4.718, 2.0], [0.0, 7.414, 2.0], [1.43, 0.674, 2.0], [1.906, 3.37, 2.0], [2.383, 6.066, 2.0], [4.289, 2.022, 2.0], [4.766, 4.718, 2.0], [5.242, 7.414, 2.0], [6.672, 0.674, 2.0], [7.149, 3.37, 2.0], [-2.86, 6.066, 2.0], [-0.953, 2.022, 2.0], [0.953, 5.392, 4.235], [5.242, 0.0, 4.235], [2.86, 1.348, 4.235], [3.336, 4.044, 4.235], [3.813, 6.74, 4.235], [5.719, 2.696, 4.235], [6.196, 5.392, 4.235], [0.0, 0.0, 4.235], [8.102, 1.348, 4.235], [-1.906, 4.044, 4.235], [-1.43, 6.74, 4.235], [0.477, 2.696, 4.235], [2.392, 6.064, 6.458], [6.666, 0.677, 6.458], [4.289, 2.026, 6.474], [4.765, 4.714, 6.478], [5.25, 7.412, 6.468], [7.152, 3.374, 6.466], [-2.867, 6.068, 6.468], [1.431, 0.678, 6.478], [-0.956, 2.018, 6.466], [-0.47, 4.715, 6.458], [-0.009, 7.416, 6.458], [1.906, 3.366, 6.474], [3.821, 6.733, 8.686], [8.106, 1.333, 8.684], [5.716, 2.706, 8.73], [6.184, 5.398, 8.729], [0.012, -0.005, 8.729], [-1.911, 4.059, 8.684], [-1.438, 6.747, 8.687], [2.861, 1.346, 8.746], [0.48, 2.686, 8.73], [0.956, 5.401, 8.674], [5.239, -0.009, 8.674], [3.335, 4.046, 8.746], [5.225, 7.391, 10.868], [-1.059, 2.088, 10.835], [7.254, 3.304, 10.834], [-2.842, 6.09, 10.868], [1.527, 0.583, 10.938], [-0.431, 4.707, 10.811], [-0.006, 7.429, 10.827], [4.412, 1.97, 10.879], [1.783, 3.422, 10.879], [2.389, 6.052, 10.827], [6.627, 0.685, 10.811], [4.668, 4.81, 10.937], [9.97, 0.717, 12.334], [11.015, 11.442, 12.453], [6.712, 4.676, 12.333], [1.853, 2.04, 12.453]], "held_atoms": [0, 1, 2, 3, 4, 5, 6, 7, 8, 9, 10, 11, 12, 13, 14, 15, 16, 17, 18, 19, 20, 21, 22, 23], "kicked_atoms": [60], "direction_of_the_kick": [0, 0, 1], "moves_of_over_0.2_Å_by_the_end_of_the_trial_at_5.452_eV": {"F 60": [-0.29, 0.08, 3.18]}}, "run_times": ["r²SCAN relaxation in VASP (64 atoms): 1,545 s on 32 vCPUs (AMD EPYC).", "single point in VASP (r²SCAN), 7 runs (63 to 64 atoms): 215 to 1,381 s each on 32 vCPUs (AMD EPYC, Intel Xeon).", "single points of a free atom or molecule in VASP, in several spin states (r²SCAN) (1 atoms): 45 s on 16 vCPUs (AMD EPYC).", "a leg of a r²SCAN trajectory in VASP, 7 runs (64 atoms): 2,574 to 6,975 s each on 32 vCPUs (AMD EPYC, Intel Xeon).", "single points in VASP (r²SCAN, r²SCAN+rVV10, PBEsol, RPBE), 2 runs (63 to 64 atoms): 426 to 660 s each on 32 vCPUs (AMD EPYC, Intel Xeon).", "single points of a free atom or molecule in VASP, in several spin states (r²SCAN, r²SCAN+rVV10, PBEsol, RPBE) (1 atoms): 59 s on 16 vCPUs (AMD EPYC).", "r²SCAN single point in VASP, with Bader's charges by critic2 (64 atoms): 350 s on 32 vCPUs (AMD EPYC)."]}